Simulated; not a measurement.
{"formula": "CaYCuZn", "space_group": "F-43m", "property": "Bader charges", "method": {"name": "r²SCAN, with Bader's analysis of the density", "program": "our DFT code", "known_error": "In our tests on over 100 crystals, our DFT code's and VASP's mean charges of an element differed by 0.01 e in the median, and by about 0.3 e at most, in perchlorates, where our DFT code's match a calculation with all the electrons."}, "notes": ["A Bader charge is not an oxidation state: in a salt it's usually smaller, and in an alloy it also counts how the atoms share the space.", "Our own script averages the atoms' charges, and gives any maximum of the density on a bond between two like atoms of a non-metal or metalloid to those atoms.", "Electrons between the atoms, as in an electride, count as an atom's unless the density has a maximum there."], "values": {"mean_charges_e": {"Ca": 1.29, "Y": 1.46, "Cu": -1.41, "Zn": -1.34}, "mean_basin_volumes_Å3": {"Ca": 14.0, "Y": 18.3, "Cu": 27.6, "Zn": 28.4}}, "structure": {"cell": {"a": 7.071}, "sites": [["Ca", "4a", 0, 0, 0], ["Y", "4b", 0.5, 0.5, 0.5], ["Cu", "4c", 0.25, 0.25, 0.25], ["Zn", "4d", 0.75, 0.75, 0.75]], "relaxed_in": "r²SCAN", "starting_structure": "a calculated one from the Alexandria database"}, "ground_state": {"method": "r²SCAN", "program": "our DFT code", "energy_above_hull_meV_per_atom": 73, "magnetic_order": "none"}, "run_times": {"this_property": ["Our DFT code, r²SCAN single point with Bader charges (4 atoms, 13×13×13 k-mesh): 19 s on 4 vCPUs (Intel Xeon)."]}}